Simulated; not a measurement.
{"formula": "MoF5", "space_group": "C2/m", "property": "relaxed structure and ground state", "method": {"name": "PBEsol", "program": "VASP 6.6.1", "in_general": "The crystal is relaxed with density functional theory in VASP, a plane-wave PAW code, using PBEsol, a GGA functional, with spin. DFT starts from a learned potential's guess (PET-MAD or PET-OMat) where that lies near the starting structure, and from the starting structure too where the guess goes far. A few collinear magnetic orders are tried wherever a moment survives, and the relaxation keeps the starting symmetry unless such an order lowers it. All this is at 0 K, for perfectly ordered crystals, without zero-point energy, spin–orbit coupling, a Hubbard U or long-range dispersion forces. VASP gives the energies, forces and stresses, and our own optimiser moves the atoms and the cell, with the stress corrected for the finite cutoff."}, "caution": "Some of these results are doubtful; see the notes after them.", "values": {"volume_Å3_per_atom": 18.97, "density_g_per_cm3": 2.79, "formation_energy_eV_per_atom": -2.475, "band_gap_eV": 0.26, "least_direct_gap_eV": 0.28, "magnetic_order": "ferrimagnetic", "net_spin_moment_μB_per_formula_unit": 0.0, "largest_atomic_spin_moment_μB": 0.42}, "structure": {"cell": {"a": 10.174, "b": 14.61, "c": 6.13, "beta": 87.82}, "sites": [["Mo", "4g", 0, 0.1978, 0], ["Mo", "4i", 0.2576, 0, 0.7832], ["F", "4i", 0.1544, 0, 0.5481], ["F", "4i", 0.3062, 0, 0.0649], ["F", "8j", 0.0737, 0.1767, 0.2601], ["F", "8j", 0.1175, 0.2857, 0.9022], ["F", "8j", 0.1296, 0.0994, 0.8923], ["F", "8j", 0.1286, 0.41, 0.3146]], "relaxed_in": "PBEsol", "starting_structure": "a calculated one from the Materials Project", "before_relaxation": {"space_group": "C2/m", "cell": {"a": 9.505, "b": 14.109, "c": 5.052, "beta": 96.62}, "sites": [["Mo", "4g", 0, 0.2069, 0], ["Mo", "4i", 0.2596, 0, 0.7422], ["F", "4i", 0.1328, 0, 0.4434], ["F", "4i", 0.3372, 0, 0.0886], ["F", "8j", 0.1055, 0.1878, 0.3192], ["F", "8j", 0.1186, 0.2966, 0.8807], ["F", "8j", 0.1272, 0.1024, 0.8696], ["F", "8j", 0.1272, 0.4053, 0.3667]]}}, "notes_on_the_results": {"notes": ["Relaxed MoF₅: space group C2/m, 24 atoms in the primitive cell, 18.97 Å³ per atom, 2.79 g/cm³", "Neighbours: Mo1 and Mo2 have 6 F at 1.81 to 2.05 Å [MoF₆ octahedron, uneven bonds, angles 83 to 97°]. F1, F2, F3, F4 and F6 have 1 Mo at 1.81 to 1.84 Å. F5 has 2 Mo at 2.04 and 2.05 Å (179° apart).", "The strongest bonds, judged by their lengths, form separate Mo₄F₂₀ groups, and the shortest contact between those is F–F at 3.12 Å.", "DFT ends in this structure from a learned potential's guess, which lay near the starting structure.", "Formation energy: −2.475 eV per atom, from bcc Mo (space group Im-3m) and F₂ molecules.", "Magnetism: ferrimagnetic, with no net moment. Its opposed Mo moments are equal, as in an antiferromagnet, and it counts as ferrimagnetic only because no symmetry relates their sites. Spins are opposed in all of the Mo1–Mo2 pairs at 4.09 Å and in all at 5.25 Å. The pairs that F bridges at over 140° are Mo–F–Mo at 4.09 Å (179°), all opposed. The moments within atomic spheres, whose radii are about 0.4 of each atom's shortest bond and so grow with it, are Mo1 0.42, Mo2 −0.41, F4 0.06, F6 −0.06 μB.", "No state is clearly lower than this one, of those found from 16 collinear starts. On the structure relaxed from parallel spins, rougher runs with fewer k-points give the states these energies in meV per Mo, by the share of pairs that are opposed: all of Mo1–Mo2 at 4.08 Å, none at 5.31 Å and all of Mo2–Mo2 at 6.01 Å, −35; all of Mo1–Mo2 at 4.08 Å, half at 5.31 Å and none of Mo2–Mo2 at 6.01 Å, −34; all of Mo1–Mo2 at 4.08 Å, none at 5.31 Å and none of Mo2–Mo2 at 6.01 Å, −30; this order (all of Mo1–Mo2 at 4.08 Å, all at 5.31 Å and none of Mo2–Mo2 at 6.01 Å), −30; parallel, 0. With each relaxed and with the full k-points, this state lies 35 meV per Mo below parallel spins. The list leaves out further states, from −30 up.", "Band gap (PBEsol): 0.26 eV, from the top of the valence bands at Γ in the spin of the negative moments to the bottom of the conduction bands at Γ in the other. The least direct gap within one spin is 0.28 eV, at the zone-boundary point k = (0.5, 0.5, 0.5). Here k is in the reciprocal axes of the conventional cell."], "on_the_method": {"caveats": ["Its layers, chains or molecules are all but unbound in this functional, so its volume probably depends on where the relaxation stopped."]}}, "run_times": {"this_calculation": ["VASP, PBEsol single point, 21 runs (light settings): from 88 s (24 atoms, 36 k-points, spin-polarised) to 21 min (48 atoms, 24 k-points, spin-polarised) on 32 vCPUs, summing to 2.0 h.", "The learned potential PET-OMat, finite-difference Hessian to precondition DFT's relaxation, 9 runs: from 10 s (24 atoms) to 15 s (48 atoms) on 4 vCPUs, summing to 1.9 min.", "VASP, PBEsol relaxation, 9 runs (spin-polarised): from 8.4 min (24 atoms, 48 k-points, 3 steps) to 71 min (48 atoms, 16 k-points, 6 steps) on 32 vCPUs, summing to 6.3 h.", "VASP, PBEsol single point with band energies (24 atoms, 48 k-points, bands at 184 k-points, spin-polarised): 13 min on 32 vCPUs (Intel Xeon).", "Together these used 272 vCPU-hours."]}}